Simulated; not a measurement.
{"material": "amorphous Zn₇₁Ga₂₉ oxide", "family": "amorphous oxide semiconductors", "design": {"base": "Zn", "second": "Ga", "second_percent": 29, "third": null, "third_percent": 0, "fourth": null, "fourth_percent": 0}, "nominal_atomic_percent": {"Ga": 13.52, "O": 53.38, "Zn": 33.1}, "method": "One cell of this glass, which learned potentials quenched from the melt and DFT then relaxed. One cell's values scatter about the glass's. Springs kept the hot anions from pairing. So fast a quench leaves more disorder than a real glass has, and the composition may really crystallise or unmix. VASP then calculated the cells in r²SCAN+rVV10 at one k-point, without spin. A cell counts as relaxed if no force is over 0.15 eV/Å. A learned potential proposes how the ions follow a strain or a field, and directions in which it slides are pinned. That can leave one cell's modulus a fifth too high. The moduli are Voigt's averages, an upper bound. Neighbours are counted within 1.32 times the cation's usual distance to its three nearest anions, and their means are over the cations. The mean bond length averages each kind of bond's median. The formation energy is from the elements' crystals and molecules, whose runs had their own cutoff and k-meshes, with no correction. The electrons' responses are plain r²SCAN's. The spectrum is of independent electrons on a finer mesh, with the empty bands raised by HSE06's shift. Tauc's line is fitted where α is 30,000 to 200,000 per cm, and no gap is given where it ends well below the cells' lowest transitions. The index is at 633 nm, from ε∞ in a finite field, with that spectrum's dispersion.", "check_against_measurements": {"summary": "Against measurements on dense films and bulk glasses of oxides and oxynitrides, this method's mean error, and its root-mean-square error in a change, were: density 1% low and 5% (45 cases); Young's modulus 18% low and 21% (29 cases); index 1% high and 3% (34 cases); dielectric constant κ 3% low and 37% (76 cases); Tauc gap 13% low and 23% (31 cases, and 1 with no value). Over amorphous materials of all sorts, they were 1% high and 2% for 50 bond lengths, and 1% high and 13% for 53 coordination numbers. No formation energy or thermal conductivity was compared.", "properties": {"density": {"bar": "met", "least_change_taken_as_resolved": "12%"}, "Young's modulus": {"bar": "missed, with an error in a change of 21% (23% among films), against a bar of 11% and 64% for predicting no change", "least_change_taken_as_resolved": "26%"}, "refractive index": {"bar": "missed, with an error in a change of 4.1% among films, against a bar of 3.5% and 19% for predicting no change", "least_change_taken_as_resolved": "7%"}, "dielectric constant κ": {"bar": "missed, with an error in a change of 37% (45% among films), against a bar of 15% and 90% for predicting no change", "least_change_taken_as_resolved": "57%"}, "mean bond length": {"bar": "missed, with an error in a change of 2.7% among films, against a bar of 2% and 22% for predicting no change", "least_change_taken_as_resolved": "4%"}, "mean coordination number": {"bar": "missed, with an error in a change of 13% (15% among films), against a bar of 10% and 69% for predicting no change", "least_change_taken_as_resolved": "17%"}}}, "atoms_in_the_cell": {"Ga": 14, "O": 55, "Zn": 34}, "density_g_per_cm3": 5.399, "youngs_modulus_gpa": 87.383, "mean_coordination": 4.208, "mean_bond_length_angstrom": 1.947, "formation_energy_ev_per_atom": -1.694, "bulk_modulus_gpa": 98.888, "shear_modulus_gpa": 32.299, "failures": [], "structure_from_the_learned_potential": {"cubic_cell_side_angstrom": 10.857, "positions_angstrom": {"Ga": [[5.018, 8.059, 1.315], [9.259, 0.527, 8.172], [6.096, 0.073, 2.098], [5.606, 6.748, 3.926], [9.524, 8.832, 9.583], [3.422, 4.036, 8.278], [0.198, 3.134, 8.53], [4.933, 3.768, 5.303], [3.884, 8.89, 9.754], [0.625, 0.178, 4.054], [10.553, 9.076, 1.945], [3.225, 1.793, 3.339], [7.666, 6.628, 6.661], [9.438, 5.887, 9.197]], "O": [[8.223, 9.422, 5.748], [6.395, 6.673, 2.112], [8.79, 1.324, 6.586], [3.055, 1.665, 1.506], [9.985, 1.3, 4.128], [4.922, 4.951, 8.885], [6.729, 3.599, 5.779], [2.37, 6.385, 10.608], [1.202, 6.107, 5.061], [6.299, 1.122, 0.59], [4.569, 4.344, 1.084], [3.993, 7.431, 2.725], [0.653, 10.707, 2.238], [5.922, 8.521, 4.465], [7.75, 5.666, 8.318], [5.768, 0.42, 6.48], [9.991, 4.243, 4.864], [6.397, 9.333, 1.166], [8.957, 8.496, 2.66], [4.052, 2.394, 9.36], [2.482, 5.567, 7.633], [4.557, 10.791, 3.158], [1.488, 0.463, 10.387], [1.679, 3.613, 9.584], [9.287, 1.995, 1.019], [6.394, 7.761, 7.354], [1.007, 8.009, 2.542], [4.518, 5.508, 4.803], [5.052, 7.45, 10.359], [10.496, 9.952, 8.087], [2.507, 8.664, 8.565], [3.483, 9.159, 0.686], [4.86, 2.498, 3.954], [0.279, 9.53, 5.052], [6.893, 2.183, 8.78], [7.908, 3.87, 2.701], [8.23, 7.531, 10.246], [3.033, 8.232, 5.348], [7.111, 3.904, 0.017], [7.329, 6.281, 4.825], [9.982, 5.02, 10.744], [3.821, 3.129, 6.664], [9.923, 1.837, 9.303], [2.36, 3.405, 3.834], [10.123, 9.64, 0.257], [8.19, 10.206, 9.146], [5.064, 10.097, 9.083], [10.289, 4.695, 7.986], [0.71, 2.321, 6.966], [2.287, 0.752, 4.575], [9.435, 7.057, 6.405], [1.457, 5.138, 1.992], [2.808, 0.298, 7.438], [10.585, 7.354, 9.044], [7.266, 0.653, 3.453]], "Zn": [[6.584, 10.447, 10.163], [8.003, 2.079, 10.381], [5.633, 0.883, 4.649], [4.59, 0.909, 8.157], [1.633, 6.883, 8.804], [6.66, 4.131, 8.906], [7.991, 8.185, 4.259], [7.863, 7.851, 1.247], [4.076, 9.093, 3.952], [9.999, 8.882, 6.492], [10.671, 5.551, 6.302], [1.434, 10.459, 8.688], [0.811, 4.62, 3.795], [6.42, 4.744, 1.686], [8.583, 0.184, 4.92], [8.932, 4.043, 1.04], [10.168, 2.531, 5.697], [8.578, 1.966, 2.79], [8.064, 4.451, 4.554], [6.99, 2.047, 6.886], [2.999, 6.192, 5.882], [1.026, 4.953, 0.111], [2.4, 1.83, 6.236], [6.598, 7.232, 9.183], [2.403, 10.646, 1.221], [10.568, 0.747, 0.3], [6.339, 9.409, 6.437], [4.153, 5.649, 10.48], [2.513, 2.095, 10.517], [2.927, 9.452, 6.706], [3.145, 4.236, 2.305], [1.178, 7.923, 4.443], [2.268, 6.994, 1.628], [5.275, 2.715, 0.027]]}}, "structure_relaxed_by_dft": {"cubic_cell_side_angstrom": 10.785, "positions_angstrom": {"Ga": [[5.057, 7.977, 1.282], [9.14, 0.548, 8.129], [6.125, 0.013, 2.104], [5.6, 6.718, 3.84], [9.437, 8.773, 9.485], [3.394, 4.004, 8.25], [0.162, 3.13, 8.47], [4.924, 3.72, 5.256], [3.837, 8.762, 9.66], [0.645, 0.19, 4.03], [10.485, 9.065, 1.95], [3.153, 1.89, 3.239], [7.573, 6.516, 6.613], [9.326, 5.855, 9.205]], "O": [[8.172, 9.37, 5.773], [6.405, 6.616, 2.042], [8.727, 1.359, 6.534], [3.131, 1.645, 1.398], [9.94, 1.31, 4.11], [4.885, 4.961, 8.832], [6.697, 3.617, 5.763], [2.38, 6.371, 10.47], [1.186, 6.073, 5.013], [6.22, 1.139, 0.627], [4.521, 4.316, 1.232], [4.006, 7.342, 2.688], [0.648, 10.721, 2.191], [5.918, 8.481, 4.407], [7.666, 5.552, 8.238], [5.701, 0.413, 6.419], [9.924, 4.231, 4.808], [6.437, 9.251, 1.111], [8.943, 8.374, 2.68], [3.991, 2.399, 9.358], [2.449, 5.496, 7.537], [4.532, 10.678, 3.071], [1.446, 0.38, 10.323], [1.642, 3.624, 9.523], [9.203, 1.979, 1.029], [6.286, 7.659, 7.283], [1.108, 8.099, 2.519], [4.401, 5.387, 4.537], [5.015, 7.351, 10.283], [10.411, 9.922, 8.035], [2.47, 8.59, 8.448], [3.455, 9.037, 0.682], [4.831, 2.487, 3.87], [0.277, 9.477, 5.035], [6.78, 2.062, 8.72], [7.871, 3.84, 2.668], [8.185, 7.399, 10.134], [3.047, 8.16, 5.31], [7.252, 4.007, 10.742], [7.218, 6.198, 4.773], [10.017, 5.104, 10.76], [3.851, 3.093, 6.639], [9.824, 1.845, 9.264], [2.291, 3.4, 3.891], [9.982, 9.565, 0.264], [8.087, 10.105, 9.052], [4.988, 10.019, 9.019], [10.178, 4.685, 7.943], [0.734, 2.309, 6.93], [2.337, 0.74, 4.486], [9.32, 7.0, 6.219], [1.583, 5.217, 2.042], [2.819, 0.326, 7.373], [10.482, 7.317, 8.869], [7.233, 0.632, 3.472]], "Zn": [[6.509, 10.366, 10.089], [7.82, 2.094, 10.392], [5.513, 0.831, 4.592], [4.608, 0.956, 8.137], [1.588, 6.815, 8.687], [6.542, 4.013, 8.892], [8.027, 8.082, 4.312], [7.895, 7.735, 1.222], [4.047, 9.021, 3.901], [9.943, 8.796, 6.496], [10.601, 5.524, 6.268], [1.429, 10.405, 8.574], [0.743, 4.613, 3.71], [6.421, 4.678, 1.585], [8.551, 0.174, 4.908], [8.978, 4.022, 1.043], [10.118, 2.538, 5.669], [8.528, 1.964, 2.81], [8.02, 4.422, 4.496], [6.923, 2.03, 6.818], [2.978, 6.153, 5.817], [1.115, 4.925, 0.192], [2.41, 1.838, 6.141], [6.495, 7.036, 9.095], [2.402, 10.532, 1.216], [10.452, 0.745, 0.278], [6.288, 9.335, 6.412], [4.134, 5.528, 10.497], [2.35, 2.038, 10.353], [2.981, 9.41, 6.648], [3.331, 4.666, 2.774], [1.171, 7.875, 4.414], [2.278, 7.096, 1.495], [4.812, 2.483, 0.419]]}}, "run_times": ["melt and quench on the learned potential PET-MAD-S 1.6 (with VASP's single points, to correct its pressure), 6 runs (103 atoms): 3,020 to 5,616 s each on 16 vCPUs (AMD EPYC).", "r²SCAN+rVV10 relaxation in VASP, 6 runs (103 atoms): 979 to 2,821 s each on 16 vCPUs (AMD EPYC, Intel Xeon).", "r²SCAN response to a field in VASP, 4 runs (103 atoms): 1,770 to 5,294 s each on 16 vCPUs (AMD EPYC, Intel Xeon).", "r²SCAN+rVV10 force constants in VASP, 4 runs (103 atoms): 1,272 to 2,048 s each on 16 vCPUs (AMD EPYC).", "r²SCAN+rVV10 elastic constants in VASP, 6 runs (103 atoms): 2,340 to 3,290 s each on 16 vCPUs (AMD EPYC).", "HSE06 levels in VASP, 4 runs (103 atoms): 279 to 641 s each on 16 vCPUs (AMD EPYC, Intel Xeon).", "r²SCAN optical spectrum in VASP, 4 runs (103 atoms): 1,497 to 6,614 s each on 16 vCPUs (AMD EPYC, Intel Xeon)."]}